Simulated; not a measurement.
{"formula": "NaCuIn2Se4", "space_group": "I-4", "property": "orbital make-up of the electronic states", "method": {"name": "r²SCAN+rVV10, with Löwdin's projections of the states", "program": "our DFT code", "known_error": "In our tests on 61 crystals, our DFT code and VASP agreed within 0.05 eV on a centre and 1 point on a share nine times in ten, but another choice of orbitals often changes a share by 10 to 60% of itself, and typically moves a centre by 0.1 eV, or by 0.3 for an early metal's d and 0.7 for a metal's p."}, "notes": ["Our DFT code projects the states on free atoms' orbitals, made orthogonal by Löwdin's method, and our own script averages over energy, so counts and shares are approximate.", "A shell's centre is the mean energy of the middle 80% of its filled states, over all its element's atoms, and its marks are the means around their 10% and 90% points. Its count includes its share of the bonds, so a formally empty shell has one too.", "Energies are from the valence-band top, and states are counted down to −12 eV, or −17 for In 5s, In 5p and Se 4p. A shell may have gaps between its marks, so its centre is a mean and needn't be a level. Weight in a distant band can pull a mark far out, and the centre too.", "The shares of the highest filled and the lowest empty state are means over any states that are degenerate with them. Those within 0.3 eV can differ, since a flatter band nearby can outweigh that state.", "These states are calculated without spin–orbit coupling, which would split In 5p and Se 4p.", "The remaining notes are on the crystal's structure and ground state.", "r²SCAN+rVV10 puts Cu's and Ag's filled d levels too high, so such a compound's gap is typically 0.6 to 1.1 eV too narrow, and can close."], "caution": "Some of these results are doubtful; see the notes after them.", "values": {"filled_shells": {"Cu 3d": {"electrons_per_atom": 9.8, "centre_eV": -1.3, "lower_mark_eV": -2.9, "upper_mark_eV": -0.4}, "In 5s": {"electrons_per_atom": 1.0, "centre_eV": -6.33, "lower_mark_eV": -12.5, "upper_mark_eV": -3.7}, "In 5p": {"electrons_per_atom": 1.6, "centre_eV": null, "lower_mark_eV": null, "upper_mark_eV": -1.6}, "Se 4p": {"electrons_per_atom": 4.7, "centre_eV": -2.79, "lower_mark_eV": -5.1, "upper_mark_eV": -0.8}}, "shares_within_0.3_eV_of_the_valence_band_top_percent": {"Cu 3d": 49, "Se 4p": 46, "In 5p": 2, "the rest": 3}, "shares_within_0.3_eV_of_the_conduction_band_bottom_percent": {"Se 4p": 27, "In 5s": 26, "Cu 3d": 4, "the rest": 42}, "shares_of_the_highest_filled_state_percent": {"Se 4p": 53, "Cu 3d": 44, "the rest": 3}, "shares_of_the_lowest_empty_state_percent": {"In 5s": 29, "Se 4p": 19, "Cu 3d": 2, "the rest": 50}}, "structure": {"cell": {"a": 6.039, "c": 11.804}, "sites": [["Na", "2a", 0, 0, 0], ["Cu", "2c", 0, 0.5, 0.25], ["In", "2b", 0, 0, 0.5], ["In", "2d", 0, 0.5, 0.75], ["Se", "8g", 0.2261, 0.2518, 0.364]], "relaxed_in": "r²SCAN+rVV10", "starting_structure": "a calculated one from the Open Quantum Materials Database"}, "ground_state": {"method": "r²SCAN+rVV10", "program": "our DFT code", "energy_above_hull_meV_per_atom": 56, "magnetic_order": "none"}, "notes_on_the_results": {"notes": ["Part of In 5p lies far down, among the s bands, which pull its lower mark down to −12.9 eV, and can pull its centre too, which comes out at −5.44 eV, so neither is given as a value.", "The rest of the states lies in shells that aren't named, such as most elements' outer s, or in no orbital, as between the atoms. At the conduction-band bottom it is so large that the named shells are a poor description. Most metals' empty p shells aren't projected on, so their neighbours' counts and shares take in part of that weight."]}, "run_times": {"this_property": ["Our DFT code, r²SCAN+rVV10 single point with density of states (8 atoms, 6×6×6 k-mesh, 11×11×11 k-mesh for the density of states): 47 s on 16 vCPUs (Intel Xeon)."]}}